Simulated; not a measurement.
{"formula": "RbBO2", "space_group": "R-3c", "property": "relaxed structure and ground state", "method": {"name": "rVV10", "program": "VASP 6.6.1", "in_general": "The crystal is relaxed with density functional theory in VASP, a plane-wave PAW code, using rVV10, a nonlocal van der Waals functional, with spin. DFT starts from a learned potential's guess (PET-MAD or PET-OMat) where that lies near the starting structure, and from the starting structure too where the guess goes far. A few collinear magnetic orders are tried wherever a moment survives, and the relaxation keeps the starting symmetry unless such an order lowers it. All this is at 0 K, for perfectly ordered crystals, without zero-point energy, spin–orbit coupling or a Hubbard U. VASP gives the energies, forces and stresses, and our own optimiser moves the atoms and the cell, with the stress corrected for the finite cutoff."}, "values": {"volume_Å3_per_atom": 16.01, "density_g_per_cm3": 3.33, "formation_energy_eV_per_atom": -2.405, "band_gap_eV": 3.77, "least_direct_gap_eV": 3.77, "magnetic_order": "none"}, "structure": {"cell": {"a": 13.252, "c": 7.58}, "sites": [["Rb", "18e", 0.439, 0, 0.25], ["B", "18e", 0.1101, 0, 0.25], ["O", "18e", 0.2099, 0, 0.25], ["O", "18e", 0.8947, 0, 0.25]], "relaxed_in": "rVV10", "starting_structure": "a measured one from the Crystallography Open Database", "before_relaxation": {"space_group": "R-3c", "cell": {"a": 13.157, "c": 7.743}, "sites": [["Rb", "18e", 0.4382, 0, 0.25], ["B", "18e", 0.1092, 0, 0.25], ["O", "18e", 0.2091, 0, 0.25], ["O", "18e", 0.8954, 0, 0.25]]}}, "measured": ["Measured at an unlisted temperature: a = 13.157 Å and c = 7.743 Å (Schmid and Schnick, Acta Crystallographica C, 2004; COD 2014187). The relaxed volume is 0.7% smaller. In the measured cell, the relaxed fractional coordinates put every atom within 0.02 Å of its measured place."], "notes_on_the_results": {"notes": ["Relaxed RbBO₂: space group R-3c, 24 atoms in the primitive cell, 16.01 Å³ per atom, 3.33 g/cm³", "Neighbours: Rb has 7 O (4 at 2.91, 2 at 2.95 and 1 at 3.04 Å). B has 3 O (1 at 1.32 and 2 at 1.43 Å). O1 has 1 B at 1.32 Å and 5 Rb (2 at 2.91, 2 at 2.95 and 1 at 3.04 Å). O2 has 2 B at 1.43 Å (124° apart) and 2 Rb at 2.91 Å. The shortest Rb–B distance is 3.24 Å and Rb–Rb 3.50 Å.", "Formation energy: −2.405 eV per atom, from bcc Rb (space group Im-3m), α-rhombohedral B (space group R-3m) and O₂ molecules.", "Magnetism: no moments survive from a start with parallel spins.", "Band gap (rVV10): 3.77 eV, direct, at Γ."]}, "run_times": {"this_calculation": ["The learned potential PET-MAD, first guess at the structure, which DFT may not use (24 atoms): 9 s on 4 vCPUs (AMD EPYC).", "VASP, rVV10 single point, 2 runs (24 atoms): 3.3 min (4×4×4 k-mesh) and 5.0 min (3×3×3 k-mesh, spin-polarised, light settings) on 32 vCPUs.", "The learned potential PET-OMat, finite-difference Hessian to precondition DFT's relaxation (24 atoms): 11 s on 4 vCPUs (Intel Xeon).", "VASP, rVV10 relaxation (24 atoms, 3×3×3 k-mesh, 4 steps): 5.6 min on 32 vCPUs (Intel Xeon).", "VASP, rVV10 single point with band energies (24 atoms, 3×3×3 k-mesh, bands at 47 k-points): 4.5 min on 32 vCPUs (Intel Xeon).", "Together these used 9.9 vCPU-hours."]}}